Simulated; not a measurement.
{"formula": "La3CuSnSe7", "space_group": "P6_3", "property": "point defect", "of": {"defect": "Sb on Sn's site"}, "method": {"name": "HSE06 supercell at one k-point, with the atoms held where r²SCAN+rVV10 left them after a search in PBEsol, and corrected for its size", "program": "VASP 6.6.1, with our DFT code for the band gap and the permittivities, and pydefect 0.10.1 for the correction"}, "notes": ["Charges from +1 to −1 were calculated, in a supercell of 48 atoms whose images lie 10.7 Å apart. There, at one mean-value k-point, away from Γ, VASP relaxed eleven defect structures with PBEsol, and then, with r²SCAN+rVV10, the best at each charge that the defect held. A relaxation stops, often at its first step in the second functional, once it is predicted to gain under 4 meV more in the first or 8 meV in the second, and that gain is counted. One that runs out of steps may have up to 50 meV left. The size correction (after Kumagai and Oba) uses a static permittivity of 15.6 to 19.4 by axis.", "Only the nearest neighbours are listed, so longer bonds may be left out.", "The remaining notes are on the crystal's structure and ground state.", "r²SCAN+rVV10 puts Cu's and Ag's filled d levels too high, so such a compound's gap is typically 0.6 to 1.1 eV too narrow, and can close."], "caution": "Some of these results are doubtful; see the notes after them.", "values": {"host_band_gap_eV": 2.18, "stable_charges": [1, 0, -1], "transition_levels": [{"charges": "+1/0", "above_valence_band_eV": 1.23, "below_conduction_band_eV": 0.95}, {"charges": "0/-1", "above_valence_band_eV": 1.37, "below_conduction_band_eV": 0.81}]}, "structure": {"cell": {"a": 10.719, "c": 6.313}, "sites": [["La", "6c", 0.1372, 0.3561, 0], ["Cu", "2a", 0, 0, 0.4624], ["Sn", "2b", "1/3", "2/3", 0.5805], ["Se", "2b", "1/3", "2/3", 0.1865], ["Se", "6c", 0.0858, 0.5702, 0.7452], ["Se", "6c", 0.099, 0.2532, 0.475]], "relaxed_in": "r²SCAN+rVV10", "starting_structure": "a calculated one from the Materials Project"}, "ground_state": {"method": "r²SCAN+rVV10", "program": "our DFT code", "energy_above_hull_meV_per_atom": 0, "magnetic_order": "none"}, "notes_on_the_results": {"notes": ["VASP then ran HSE06 on three of the defect's structures and on the perfect cell, with the atoms held. Those are the states that were stable in r²SCAN or might become so, and the hybrid hasn't tested any other charge. The valence-band top is the perfect cell's highest level, moved by r²SCAN's step from its k-point to the true top, and the gap of 2.2 eV is HSE06's by our DFT code. These values leave out spin–orbit coupling, which narrows the ground state's gap by 0.08 eV.", "As the Fermi level rises through the gap, the defect's charge goes from +1 to 0, then −1. (+1/0) lies 1.23 eV above the valence-band top and 0.95 eV below the conduction-band bottom. (0/−1) lies 1.37 eV above the valence-band top and 0.81 eV below the conduction-band bottom.", "Counting from the valence-band top, the study from r²SCAN+rVV10's energies, in the same gap, has (+1/0) at 1.06 eV; (0/−1) at 1.27 eV.", "At a charge of +1, it has 4 Se at 2.49 to 2.53 Å, where Sn had 4 Se at 2.49 to 2.54 Å. At a charge of 0, with one unpaired electron and 81% of the atoms' spin on four Se and one Sb, it has 4 Se at 2.61 Å, where Sn had 4 Se at 2.49 to 2.54 Å. At a charge of −1, it has 4 Se at 2.68 to 2.72 Å, where Sn had 4 Se at 2.49 to 2.54 Å.", "The charge 0 is stable by only 0.07 eV, which is within this method's error, so it may not be stable at all."], "on_the_method": {"known_error": "Twenty donors' levels were 0.13 eV from measured ones on average, but the eight deeper than 0.1 eV were 0.3 off and the worst 1.2."}}, "run_times": {"this_property": ["Our DFT code, r²SCAN single point, 2 runs (24 atoms): 25 s (36 k-points) and 38 s (96 k-points) on 4 vCPUs (Intel Xeon 6975P-C).", "Our DFT code, r²SCAN single point with band energies, 3 runs (24 atoms): from 46 s (45 k-points, bands at 4 k-points) to 82 s (36 k-points, bands at 38 k-points) on 4 vCPUs (AMD EPYC), summing to 3.1 min.", "Our DFT code, HSE06 single point with band energies (24 atoms, 36 k-points, bands at 3 k-points): 8.8 min on 32 vCPUs (AMD EPYC).", "Our DFT code, r²SCAN DFPT Γ-point phonons, permittivity and Born charges with their ground state (24 atoms, 45 k-points, further k-points of its own for the field's response): 54 min on 4 vCPUs (AMD EPYC 7R43).", "pydefect, finite-size charge corrections, 12 runs: 2 to 3 s each on 4 vCPUs (AMD EPYC), summing to 31 s.", "Its runs, timed or not, include those on the perfect crystal, and the semilocal search for the defect's structures."]}}